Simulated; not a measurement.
{"title": "HF replacing OH on (*C)₃Si(OH), on 4H-SiC(0001), with one OH on each top Si atom", "sort": "exchange of an end group", "process": "chemical etching, by neutral molecules or atoms in a vacuum, with no ions, light or solvent", "equation": "(*C)₃Si(OH) + HF(g) → (*C)₃SiF + H₂O(g)", "notation": "A star marks an atom that is bound to the rest of the solid, a dot a dangling bond, and (g) one molecule or atom in the gas.", "surface": "4H-SiC(0001), with one OH on each top Si atom.", "molecules": ["HF, hydrogen fluoride"], "series": [{"series": "A molecule breaks one of a surface atom's bonds (the proton's relay: none; the surface: 4H-SiC(0001), with one OH on each top Si atom; the site: 1; the bond: to OH; the atom's end groups: (OH); the atom's bonds to the solid: 3)", "what_changes": "the etchant", "here": "HF"}, {"series": "A molecule breaks one of a surface atom's bonds (the etchant: HF; the surface: 4H-SiC(0001), with one OH on each top Si atom; the site: 1; the bond: to OH; the atom's end groups: (OH); the atom's bonds to the solid: 3)", "what_changes": "the proton's relay", "here": "none"}, {"series": "A molecule breaks one of a surface atom's bonds (the etchant: HF; the proton's relay: none; the atom's end groups: (OH); the atom's bonds to the solid: 3; the kind of bond: an end group's)", "what_changes": "the surface and its site", "here": "4H-SiC(0001), with one OH on each top Si atom; site 1; (*C)₃Si(OH); bond to OH"}], "method": {"slab": "The slab was cut from the bulk crystal, with 4 bilayers and an H-capped back. The lowest bilayer and its H are held. The best arrangements from annealing with the learned potential PET-MAD-S were at most 0.01 eV lower in DFT. For this record DFT relaxed all but the 36 held atoms of the slab's 132 (Si₄₈C₄₈H₂₄O₁₂), in a periodic cell of 10.65 by 10.65 Å at 120° (0.98 nm²) that is 27.5 Å high. The cell's sides and the held atoms' places were set beforehand, with our DFT code, another plane-wave PAW code.", "dft": "Plane-wave PAW DFT in VASP 6.6.1, with a cutoff of 500 eV, the Γ point alone, Gaussian smearing of 0.01 eV and a dipole correction. Each gas is one molecule in a box, at the same cutoff. The PAW datasets are VASP's C_GW_new, F_GW_new, H_GW, O_GW_new and Si, whose projectors are applied in real space on slabs. Structures were converged on r²SCAN+rVV10's own forces, to 0.03 eV/Å unless a doubt says otherwise, by our optimiser, in which a learned potential only chooses the next point. Each energy is then a single point from a fresh start, with its total moment held at a whole number. Where a closed shell on a slab had orbitals that polarise easily, or a narrow gap, a start with opposed moments was tried too, and a triplet if that won, if the gap was narrow or, in r²SCAN+rVV10, if one atom had filled and empty levels close together. A molecule with a small gap was tried at other total moments. Other methods began from r²SCAN+rVV10's moments, and on a slab kept an open shell's total. The lowest state is given, and that search can miss a lower one. The values in HSE06-D3(BJ), rev-vdW-DF2 and RPBE are such single points on r²SCAN+rVV10's structures, and not those methods' own minima or saddles. RPBE has no dispersion term, so can put a state that dispersion binds, as it does a large adsorbed molecule, far too high. Short launches in RPBE start each run, seed its spins, and print the charges of r²SCAN+rVV10's orbitals, which they then hold still. Their energies and forces, of which VASP can warn, aren't used. HSE06's exact exchange is on VASP's coarser grid (PRECFOCK = Fast), which by an estimate puts about 1% of such cases off by 0.02 to 0.05 eV, or over 10% of a small value.", "search": "Paths were searched with the potential PET-MAD (PET-MAD-S 1.6, learned from r²SCAN without spin), with D3(BJ) added. From 1 choice of reacting atoms it relaxed 153 poses with the bonds half made, tried to climb from 3 of them to saddles, and drove the bonds from 16 other starts, and found 19 paths, repeats included. 3 of the lowest paths were then tried in DFT. The record gives one that runs downhill from the gas if there is one, and otherwise the lowest, preferring those without side reactions. Each saddle has a negative curvature in DFT, and was followed down on both sides. A lower path, or another reaction altogether, may exist. Any barrier between the gas and the path's start wasn't searched for in DFT. Beside those counts, a second search from 24 new starts, with another learned potential, offered DFT one further path. The lowest product was also sought by a second search, from new starts.", "clusters": "A value “on a cluster” is the slab's in HSE06-D3(BJ), plus the named method's less HSE06-D3(BJ)'s on C3H11FOSi, which is cut from each structure around the reacting atoms, with H on its 9 cut bonds. A gas is its own cluster. Those runs are PySCF's, all-electron and scalar-relativistic (X2C), with density fitting and no counterpoise correction. The functionals are in x2c-TZVPPall with added diffuse functions, and the VV10 and rVV10 terms are evaluated on densities that were converged without them. CCSD(T) is on restricted Hartree–Fock orbitals in x2c-TZVPPall, with a frozen core, and without the empty natural orbitals that MP2 and HSE06 hardly fill. MP2 adds those orbitals and the step to x2c-QZVPPall with diffuse functions, without extrapolating. Whatever the cluster leaves out, such as most of a molecule's binding by dispersion, stays the hybrid's. As a test of the cut, the change from r²SCAN+rVV10 to HSE06-D3(BJ) in the barrier differs by 0.01 eV between cluster and slab, or 1% of that value. In six steps of deposition, ωB97M-V's values on a cluster lay a mean 0.07 eV (6%) from its values on the whole slab in our DFT code, mostly binding more, and 0.19 eV (25%) for one adsorption.", "zero_point_terms": "They are harmonic, from the vibrations of 8 atoms at and around the reacting bonds, with all the others held. DFT's are from central differences of 0.03 Å, which soften the turning of an X–H, so that a free H₂'s or HF's reads up to about 200i cm⁻¹. "}, "known_errors": ["Where 17 saddles from the same search were set against experiments, mostly for small molecules on silicon and metals, r²SCAN+rVV10's energy from the gas was off by 0.38 eV on average (70% of their mean size), and too low in 16. Against seven measured activation energies of eliminations from silanes, halodisilanes and germanes in the gas, r²SCAN+rVV10 with zero-point terms was off by 0.18 eV on average (8%), and missed our mark on the changes between like reactions (0.28 eV off, or about 100% of their mean size). On those molecules ωB97M-V (7%) and CCSD(T) (5%) met our marks. The highest step of one atom's removal didn't predict the measured activation energies of eight whole etches of Si and SiO₂, and missed our mark. Three of those, all by halogens or their atoms, had a stage for which no path to a stable product was found, and the other five were off by 0.8 eV on average (about 80%). These checks, and any counts of repeated searches, are from calculations in our DFT code, another code. The quickest 26 of 28 steps that were searched afresh in both codes had the same sort of outcome, though in one a search found only a part of the path. Their r²SCAN+rVV10 barriers and other energies differed by a mean 0.018 eV (under 2%), and by at most 0.05 eV but for two reaction energies (0.13 and 0.28 eV), whose searches probably found different products. The other 2 weren't compared.", "In a random 44 steps with a whole barrier, a harder search from another seed moved that by a mean 0.04 eV (3%), and lowered no highest saddle by over 0.05 eV, but in two it found only a barrier 0.3 or 0.5 eV (5 or 48%) higher. Of eight with a partial or stray path, it lowered one by 1.05 eV (75% of those barriers' mean). Of 11 with no barrier, it gave a saddle in one. ", "Energies are electronic ones, extrapolated to no smearing, with no zero-point, thermal or entropy terms and no spin–orbit coupling. They hold for this slab and coverage, and the slab's size wasn't varied for this case."], "doubts": ["The full, ordered layer is an idealised ending. It ends on a hexagonally stacked bilayer, which is one of this polytype's two sorts of terrace."], "reacting_bonds": {"mechanism_searched": "The reacting Si atom gains F, and the O atom from which it parts gains H.", "site_and_mechanism": "directly", "bonds_to_form": ["Si85–F133", "O109–H134"], "bonds_to_break": ["F133–H134", "Si85–O109"]}, "outcome": "Two saddles were found on the path.", "values": [{"quantity": "barrier", "definition": "The energy of saddle 1 less that of the adsorbed complex. It's the path's largest rise from a minimum to a later saddle. The path itself starts 0.21 eV above the latter, and no barrier between those two was calculated.", "eV": {"r²SCAN+rVV10": 1.57, "CCSD(T) on a cluster": 1.69, "HSE06-D3(BJ)": 1.68, "rev-vdW-DF2": 1.52, "RPBE": 1.98, "ωB97M-V on a cluster": 1.58}, "agreement": "The slab's 3 methods with dispersion span 0.16 eV, or 10% of r²SCAN+rVV10's value.", "zero_point_term_to_add_eV": {"r²SCAN+rVV10": -0.01}}, {"quantity": "saddle's energy from the gas", "definition": "The energy of saddle 1 less that of the reactants apart. It's negative where the saddle lies below the gas's level.", "eV": {"r²SCAN+rVV10": 1.03, "CCSD(T) on a cluster": 1.28, "HSE06-D3(BJ)": 1.2, "rev-vdW-DF2": 1.02, "RPBE": 1.79, "ωB97M-V on a cluster": 1.14}, "agreement": "The slab's 3 methods with dispersion agree on the sign, and span 0.18 eV, or 17% of r²SCAN+rVV10's value. RPBE, without dispersion, has the same sign as r²SCAN+rVV10.", "zero_point_term_to_add_eV": {"r²SCAN+rVV10": 0.08}}, {"quantity": "reverse barrier", "definition": "The energy of saddle 1 less that of the path's end. It's the largest such rise on the way back from the path's end.", "eV": {"r²SCAN+rVV10": 1.68, "CCSD(T) on a cluster": 1.83, "HSE06-D3(BJ)": 1.75, "rev-vdW-DF2": 1.6, "RPBE": 2.18, "ωB97M-V on a cluster": 1.72}, "agreement": "The slab's 3 methods with dispersion span 0.15 eV, or 9% of r²SCAN+rVV10's value.", "zero_point_term_to_add_eV": {"r²SCAN+rVV10": -0.02}}, {"quantity": "adsorption energy", "definition": "The energy of the adsorbed complex less that of the reactants apart. It's negative where the gas binds, before it reacts. Only places near the reacting sites were searched.", "eV": {"r²SCAN+rVV10": -0.54, "CCSD(T) on a cluster": -0.41, "HSE06-D3(BJ)": -0.48, "rev-vdW-DF2": -0.5, "RPBE": -0.18, "ωB97M-V on a cluster": -0.44}, "agreement": "The slab's 3 methods with dispersion agree on the sign, and span 0.06 eV, or 11% of r²SCAN+rVV10's value. RPBE, without dispersion, has the same sign as r²SCAN+rVV10.", "zero_point_term_to_add_eV": {"r²SCAN+rVV10": 0.09}}, {"quantity": "reaction energy", "definition": "The energy of the products apart less that of the reactants apart. It's negative where the step releases energy. The surface after was relaxed from this path's end, and may not be in its lowest form.", "eV": {"r²SCAN+rVV10": -0.16, "CCSD(T) on a cluster": -0.11, "HSE06-D3(BJ)": -0.1, "rev-vdW-DF2": -0.12, "RPBE": -0.29, "ωB97M-V on a cluster": -0.13}, "agreement": "The slab's 3 methods with dispersion agree on the sign, and span 0.06 eV, or 38% of r²SCAN+rVV10's value. RPBE, without dispersion, has the same sign as r²SCAN+rVV10.", "zero_point_term_to_add_eV": {"r²SCAN+rVV10": 0.0}}, {"quantity": "reaction energy before anything leaves", "definition": "The energy of the path's end less that of the reactants apart.", "eV": {"r²SCAN+rVV10": -0.65, "CCSD(T) on a cluster": -0.55, "HSE06-D3(BJ)": -0.56, "rev-vdW-DF2": -0.58, "RPBE": -0.38, "ωB97M-V on a cluster": -0.58}, "agreement": "The slab's 3 methods with dispersion agree on the sign, and span 0.09 eV, or 14% of r²SCAN+rVV10's value. RPBE, without dispersion, has the same sign as r²SCAN+rVV10.", "zero_point_term_to_add_eV": {"r²SCAN+rVV10": 0.11}}, {"quantity": "desorption energy of what leaves", "definition": "The energy of the products apart less that of the path's end. It includes the surface's relaxation afterwards, and no barrier to it was searched for.", "eV": {"r²SCAN+rVV10": 0.49, "CCSD(T) on a cluster": 0.44, "HSE06-D3(BJ)": 0.45, "rev-vdW-DF2": 0.46, "RPBE": 0.09, "ωB97M-V on a cluster": 0.45}, "agreement": "The slab's 3 methods with dispersion agree on the sign, and span 0.04 eV, or 8% of r²SCAN+rVV10's value. RPBE, without dispersion, has the same sign as r²SCAN+rVV10.", "zero_point_term_to_add_eV": {"r²SCAN+rVV10": -0.1}}], "rate_constants": {"about": "log₁₀ of rates in s⁻¹ over one saddle at one site, by harmonic transition-state theory. Each takes its method's energies, and r²SCAN+rVV10's quantum vibrations of the atoms that the zero-point terms cover, with those under 50 cm⁻¹ raised to that. The spread is that of the methods with dispersion. It isn't the whole error, since tunnelling, other paths, anharmonic motion and the other atoms' entropy are left out. None is given where a barrier is too low for the theory, or from a molecule that the method binds by under 3kT. They haven't been checked against measurements, and aren't rates of growth or etching.", "tables": [{"of": "From the gas over saddle 1. It's for a free site and an ideal gas at 1 Torr, and holds while adsorbed molecules mostly desorb again. None is given where they would mostly fill the site.", "rates": [{"celsius": 25, "log10_per_second": {"r²SCAN+rVV10": -16.2, "CCSD(T) on a cluster": -20.5, "HSE06-D3(BJ)": -19.1, "rev-vdW-DF2": -16.1, "RPBE": -29.2, "ωB97M-V on a cluster": -18.1}, "spread_in_decades": 4.4}, {"celsius": 250, "log10_per_second": {"r²SCAN+rVV10": -8.4, "CCSD(T) on a cluster": -10.9, "HSE06-D3(BJ)": -10.1, "rev-vdW-DF2": -8.4, "RPBE": -15.8, "ωB97M-V on a cluster": -9.6}, "spread_in_decades": 2.5}, {"celsius": 600, "log10_per_second": {"r²SCAN+rVV10": -4.3, "CCSD(T) on a cluster": -5.8, "HSE06-D3(BJ)": -5.3, "rev-vdW-DF2": -4.3, "RPBE": -8.7, "ωB97M-V on a cluster": -5.0}, "spread_in_decades": 1.5}]}, {"of": "From the adsorbed complex over saddle 1. The molecule can desorb instead, so this doesn't rank gases by how readily they react.", "rates": [{"celsius": 25, "log10_per_second": {"r²SCAN+rVV10": -14.3, "CCSD(T) on a cluster": -16.4, "HSE06-D3(BJ)": -16.2, "rev-vdW-DF2": -13.5, "RPBE": -21.2, "ωB97M-V on a cluster": -14.5}, "spread_in_decades": 2.9}, {"celsius": 250, "log10_per_second": {"r²SCAN+rVV10": -3.0, "CCSD(T) on a cluster": -4.2, "HSE06-D3(BJ)": -4.0, "rev-vdW-DF2": -2.5, "RPBE": null, "ωB97M-V on a cluster": -3.1}, "spread_in_decades": 1.7}, {"celsius": 600, "log10_per_second": {"r²SCAN+rVV10": 3.0, "CCSD(T) on a cluster": 2.3, "HSE06-D3(BJ)": 2.4, "rev-vdW-DF2": 3.3, "RPBE": null, "ωB97M-V on a cluster": 2.9}, "spread_in_decades": 1.0}]}, {"of": "Backwards from the path's end over saddle 1. The molecule can desorb instead, so this doesn't rank gases by how readily they react.", "rates": [{"celsius": 25, "log10_per_second": {"r²SCAN+rVV10": -16.0, "CCSD(T) on a cluster": -18.6, "HSE06-D3(BJ)": -17.2, "rev-vdW-DF2": -14.6, "RPBE": null, "ωB97M-V on a cluster": -16.7}, "spread_in_decades": 4.0}, {"celsius": 250, "log10_per_second": {"r²SCAN+rVV10": -4.2, "CCSD(T) on a cluster": -5.6, "HSE06-D3(BJ)": -4.8, "rev-vdW-DF2": -3.4, "RPBE": null, "ωB97M-V on a cluster": -4.5}, "spread_in_decades": 2.2}, {"celsius": 600, "log10_per_second": {"r²SCAN+rVV10": 2.1, "CCSD(T) on a cluster": 1.2, "HSE06-D3(BJ)": 1.7, "rev-vdW-DF2": 2.6, "RPBE": null, "ωB97M-V on a cluster": 1.9}, "spread_in_decades": 1.4}]}]}, "notes": ["Where two minima follow each other on the path, the saddle between them wasn't located. They can differ in conformation or in bonding.", "A separate search over sites and conformers found no product of this equation alone that lies more than 0.05 eV below this path's."], "states": {"about": "All of these are r²SCAN+rVV10's, unless a key names another method. An atom's number is its place in the cell, and a bonded neighbour is any atom within about 1.3 times the sum of the covalent radii, which at a saddle can be a mere contact. Energies count from the surface before the step, with any arriving gas far away. An imaginary wavenumber is from DFT's curvature along a direction that the optimiser's model gave, so its size is roughly a lower limit. Stiff vibrations are the harmonic ones above 1300 cm⁻¹, of the atoms around the reacting bonds alone. A slab's gap and edges are those of the whole thin slab at its k-points, surface states and underside included, so they aren't the material's own. Where a molecule has no bound empty level, its LUMO is a state of its box. The dipole is the whole cell's, and is positive where its positive end is on top. Bader's charges are from VASP's smooth valence density, in basins that critic2 found, and in tests lay up to 0.23 e from those of our DFT code (about 6% of Si's, and 10% of H's). ", "in_order": [{"state": "the surface before the step", "is": "a minimum", "lengths_Å": {"Si85–O109": 1.65}, "stiff_vibrations_per_cm": [3648], "bonded_neighbours_Å": {"Si85": "O109 1.65, C73 1.87, C83 1.88, C82 1.88", "O109": "H110 0.97, Si85 1.65"}, "bader_charges_e": {"Si85": 2.89, "O109": -1.47}, "gap_eV": {"r²SCAN+rVV10": 2.78, "HSE06-D3(BJ)": 3.38}, "band_edges_from_the_vacuum_eV": {"r²SCAN+rVV10": {"highest_filled": -5.79, "lowest_empty": -3.01}, "HSE06-D3(BJ)": {"highest_filled": -6.29, "lowest_empty": -2.91}}, "dipole_e_Å": -0.86}, {"state": "the arriving gas", "is": "a molecule of HF", "lengths_Å": {"F133–H134": 0.92}, "stiff_vibrations_per_cm": [4055], "bonded_neighbours_Å": {"F133": "H134 0.92", "H134": "F133 0.92"}, "bader_charges_e": {"F133": -0.77, "H134": 0.77}, "homo_lumo_gap_eV": {"r²SCAN+rVV10": 9.72, "HSE06-D3(BJ)": 10.73}}, {"state": "the adsorbed complex", "is": "a minimum off the path, the lowest that was found with the gas whole, which may lie at another site", "energy_eV": -0.54, "lengths_Å": {"F133–H134": 0.98, "H134–O109": 1.49, "F133–H116": 1.66}, "stiff_vibrations_per_cm": [2973, 3406], "bonded_neighbours_Å": {"O109": "H110 0.98, Si85 1.67", "H116": "O115 0.98", "F133": "H134 0.98", "H134": "F133 0.98"}, "bader_charges_e": {"O109": -1.48, "H116": 0.7, "F133": -0.81, "H134": 0.77, "sum over the atoms from the gas": -0.04}, "gap_eV": {"r²SCAN+rVV10": 2.78, "HSE06-D3(BJ)": 3.38}, "dipole_e_Å": -1.1}, {"state": "the path's start", "is": "a minimum", "energy_eV": -0.33, "lengths_Å": {"Si85–F133": 3.64, "O109–H134": 1.36, "F133–H134": 1.02, "Si85–O109": 1.68}}, {"state": "saddle 1", "is": "a saddle", "energy_eV": 1.03, "lengths_Å": {"Si85–F133": 2.17, "O109–H134": 0.97, "F133–H134": 1.66, "Si85–O109": 1.78}, "angles_deg": {"H134–F133–Si85": 72, "O109–Si85–F133": 67, "F133–H134–O109": 112, "Si85–O109–H134": 108}, "stiff_vibrations_per_cm": [1623, 2299, 3584], "bonded_neighbours_Å": {"Si85": "O109 1.78, C82 1.88, C73 1.89, C83 1.92, F133 2.17", "O109": "H134 0.97, H110 1.05, Si85 1.78", "F133": "Si85 2.17", "H134": "O109 0.97"}, "bader_charges_e": {"Si85": 2.86, "O109": -1.42, "F133": -0.84, "H134": 0.69}, "gap_eV": {"r²SCAN+rVV10": 2.77, "HSE06-D3(BJ)": 3.37}, "dipole_e_Å": -0.74}, {"state": "intermediate 1", "is": "a minimum", "energy_eV": 0.97, "lengths_Å": {"Si85–F133": 1.83, "O109–H134": 0.96, "F133–H134": 1.9, "Si85–O109": 1.85}}, {"state": "intermediate 2", "is": "a minimum", "energy_eV": 0.85, "lengths_Å": {"Si85–F133": 1.75, "O109–H134": 0.97, "F133–H134": 2.03, "Si85–O109": 1.92}}, {"state": "saddle 2", "is": "a saddle", "energy_eV": 0.91, "lengths_Å": {"Si85–F133": 1.68, "O109–H134": 0.97, "F133–H134": 2.09, "Si85–O109": 2.27}, "angles_deg": {"H134–F133–Si85": 86, "O109–Si85–F133": 66, "F133–H134–O109": 84, "Si85–O109–H134": 98}, "stiff_vibrations_per_cm": [1653, 3211, 3726], "bonded_neighbours_Å": {"Si85": "F133 1.68, C82 1.89, C73 1.91, C83 1.95, O109 2.27", "O109": "H134 0.97, H110 0.99, Si85 2.27", "F133": "Si85 1.68", "H134": "O109 0.97"}, "bader_charges_e": {"Si85": 2.85, "O109": -1.33, "F133": -0.87, "H134": 0.66}, "gap_eV": {"r²SCAN+rVV10": 2.75, "HSE06-D3(BJ)": 3.35}, "dipole_e_Å": -0.76}, {"state": "the path's end", "is": "a minimum", "energy_eV": -0.65, "lengths_Å": {"Si85–F133": 1.62, "O109–H134": 0.96, "F133–H134": 2.34, "Si85–O109": 4.15}, "stiff_vibrations_per_cm": [1649, 3453, 3810], "bonded_neighbours_Å": {"Si85": "F133 1.62, C73 1.87, C82 1.87, C83 1.87", "O109": "H134 0.96, H110 0.98", "F133": "Si85 1.62", "H134": "O109 0.96"}, "bader_charges_e": {"Si85": 2.91, "O109": -1.29, "F133": -0.87, "H134": 0.64}, "gap_eV": {"r²SCAN+rVV10": 2.77, "HSE06-D3(BJ)": 3.37}, "dipole_e_Å": -1.01}, {"state": "the surface after the step", "is": "a minimum", "lengths_Å": {"Si85–F133": 1.61}, "bonded_neighbours_Å": {"Si85": "F133 1.61, C73 1.87, C83 1.87, C82 1.87", "F133": "Si85 1.61"}, "bader_charges_e": {"Si85": 2.91, "F133": -0.86}, "gap_eV": {"r²SCAN+rVV10": 2.78, "HSE06-D3(BJ)": 3.38}, "band_edges_from_the_vacuum_eV": {"r²SCAN+rVV10": {"highest_filled": -5.91, "lowest_empty": -3.13}, "HSE06-D3(BJ)": {"highest_filled": -6.43, "lowest_empty": -3.05}}, "dipole_e_Å": -0.93}, {"state": "the leaving gas", "is": "a molecule of H₂O", "lengths_Å": {"O109–H134": 0.96}, "stiff_vibrations_per_cm": [1632, 3779, 3883], "bonded_neighbours_Å": {"O109": "H134 0.96, H110 0.96", "H134": "O109 0.96"}, "bader_charges_e": {"O109": -1.23, "H134": 0.62}, "homo_lumo_gap_eV": {"r²SCAN+rVV10": 7.19, "HSE06-D3(BJ)": 7.95}}]}, "structures": {"about": "Positions in Å of the reacting groups and the atoms that hold them, with the vacuum along +z. The minima and saddles are r²SCAN+rVV10's. The slab is periodic in its plane, so two bonded atoms may be printed a cell apart.", "the path's start": "C73 -0.89 4.60 14.70; C82 -3.54 3.08 14.68; C83 -3.55 6.17 14.64; Si85 -2.68 4.64 15.25; O109 -2.78 4.76 16.92; H110 -3.61 5.21 17.20; F133 -1.83 3.28 18.52; H134 -2.24 3.98 17.90", "saddle 1": "C73 -0.88 4.61 14.74; C82 -3.55 3.07 14.72; C83 -3.55 6.15 14.67; Si85 -2.66 4.60 15.37; O109 -3.13 5.13 17.01; H110 -4.08 5.54 17.14; F133 -1.87 3.31 16.93; H134 -2.89 4.43 17.63", "saddle 2": "C73 -0.87 4.63 14.66; C82 -3.56 3.05 14.71; C83 -3.54 6.12 14.75; Si85 -2.62 4.53 15.41; O109 -3.41 5.18 17.44; H110 -4.25 5.70 17.47; F133 -1.98 3.67 16.70; H134 -3.66 4.31 17.77", "the path's end": "C73 -0.88 4.63 14.65; C82 -3.55 3.06 14.67; C83 -3.55 6.14 14.70; Si85 -2.65 4.60 15.23; O109 -3.60 6.38 18.85; H110 -4.36 6.16 18.28; F133 -2.57 4.57 16.85; H134 -3.10 5.57 18.89"}, "run_times": ["search for the step's paths with the learned potential PET-MAD and D3(BJ) (134 atoms): 2,599 s on 16 vCPUs (AMD EPYC).", "starts for a second search with the learned potential PET-MAD and D3(BJ) (134 atoms): 344 s on 8 vCPUs (AMD EPYC).", "searches for saddles and their ends with a learned potential, and not DFT (134 atoms): 55 s on one shared H100.", "single points on a second search's paths with the learned potential PET-MAD and D3(BJ) (134 atoms): 79 s on 4 vCPUs (AMD EPYC).", "search for the lowest product with the learned potential PET-MAD and D3(BJ) (134 atoms): 360 s on 16 vCPUs (AMD EPYC).", "first guesses at the step's saddles with the learned potential PET-MAD and D3(BJ) (134 atoms): 336 s on 16 vCPUs (AMD EPYC).", "relaxations with a learned potential, and not DFT (131 atoms): 15 s on one shared H100.", "checks of the proposed structures with the learned potential PET-MAD and D3(BJ) (134 atoms): 34 s on 8 vCPUs (AMD EPYC).", "single points of a molecule or a capped cluster in HSE06-D3(BJ), ωB97M-V, r²SCAN+rVV10, in a triple-zeta basis, in PySCF, 8 runs (2 to 17 atoms): 10 to 110 s each on 8 vCPUs (AMD EPYC, Intel Xeon).", "CCSD(T) of a molecule or a capped cluster in a triple-zeta basis, with MP2 in a quadruple-zeta one, in PySCF, 8 runs (2 to 17 atoms): 6 to 220 s each on 8 vCPUs (AMD EPYC, Intel Xeon)."]}